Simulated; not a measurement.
{"formula": "MgAg2Ga", "space_group": "P4/mmm", "property": "optical response and colour of a metal", "method": {"name": "r²SCAN", "program": "dft", "known_error": "In our tests on 21 metals, its reflectance near 633 nm missed the measured one by 4 percentage points in the median, but by 19 to 28 in copper, TiN and AuAl₂, and in an earlier test by 38 in VN."}, "notes": ["The spectrum is that of independent particles, without local fields or spin–orbit coupling. The free electrons' damping isn't calculated, but taken as 0.1 eV. The transitions between bands are smeared by 0.1 eV, and their lifetimes, which would smooth peaks and dips, are left out.", "A reflectance is a flat surface's at normal incidence, and the colour is that of its mirror reflection in daylight. They and ε are means over polarisations. The film is free-standing and has that mean ε, and the sunlight is AM1.5G. The sphere is far smaller than the wavelength, and a value for a range is a mean over photon energy. The dip is the lowest clear local minimum from 390 to 750 nm, and its place is only rough.", "r²SCAN puts the filled d bands of Ag too high, so any transitions from them begin too low, in a true metal by some tenths of an eV.", "The lowest plasmon is taken as the first energy at which ε₁ rises through zero with an ε₂ under 2, or under 5 if that zero is sharp. The strongest peak of energy loss can lie far higher. Over 8 eV ε₁ often grazes zero, so the plasmon can be many eV wide, and another zero could have counted. Its energy hasn't been tested against measurement."], "caution": "The crystal's structure or ground state is in some doubt; see the notes after the results.", "structure": {"cell": {"a": 3.368, "c": 6.145}, "sites": [["Mg", "1a", 0, 0, 0], ["Ag", "2h", 0.5, 0.5, 0.2533], ["Ga", "1b", 0, 0, 0.5]], "relaxed_in": "r²SCAN", "starting_structure": "a calculated one from the Open Quantum Materials Database"}, "values": {"unscreened_plasma_energy_of_free_electrons_eV": 7.58, "least_unscreened_plasma_energy_over_polarisations_eV": 6.64, "polarisation_of_plasmon_and_onset": "across c", "lowest_plasmon_eV": 10.17, "interband_onset_eV": null, "reflectance_percent": {"450 nm": 69, "550 nm": 68, "633 nm": 68, "650 nm": 69}, "permittivity_at_633_nm": {"ε1": -11, "ε2": 16}, "dip_in_reflectance": {"wavelength_nm": 510, "reflectance_percent": 67}, "interband_ε2": {"0.5 eV": 72, "0.75 eV": 59, "1 eV": 36, "1.25 eV": 21, "1.5 eV": 17, "2 eV": 16, "3 eV": 11, "5 eV": 2.4}, "plasmonic_quality_−ε1/ε2_at_633_nm": 0.7, "colour_CIELAB": {"L*": 86, "a*": 1, "b*": -1, "C*": 2}, "sunlight_absorbed_by_an_opaque_piece_percent": 23, "daylight_through_a_10_nm_film_percent": 23, "width_of_hyperbolic_range_eV": 0.0, "absorption_of_a_small_sphere_in_water_um2_per_um3": {"400 to 700 nm": 12, "700 to 1350 nm": 2.9}, "mean_interband_ε2_from_800_to_2500_nm": 39}, "ground_state": {"method": "r²SCAN", "program": "dft", "energy_above_hull_meV_per_atom": 42, "magnetic_order": "none"}, "notes_on_the_results": {"notes": ["The free electrons' plasma energy is 7.58 eV (8.0 across c and 6.6 along c). The plasmon is given for light polarised across c, where the crystal conducts best. With the transitions between bands, the lowest plasmon lies at 10.17 eV, where that polarisation's ε₁ rises through zero and ε₂, with the free electrons' part, is 1.3.", "Up to 8 eV, the mean ε₂ of the transitions between bands has a local peak of 72 at 0.5 eV. For light polarised across c, the ε₂ of the transitions between bands is already over 1 at 0.3 eV, the lowest energy that is looked at, so no onset is given. A clear window, in which it stays under 1 just above the plasmon, is looked for only where the plasmon lies under 5 eV.", "At 633 nm, by axis, ε is −16 + 14i across c and −1.5 + 20i along c. Depending on the polarisation, it reflects 75% across c and 55% along c, a contrast of 19 points by the unrounded values.", "The absorption of a small sphere of it in water has no strong, clear peak between 0.5 and 5 eV, but rises to 220 μm² per μm³ by 5 eV. The sphere's plasmon needs ε₁ near −3.5 and a small ε₂.", "The remaining notes are on the crystal's structure and ground state.", "Another structure of this formula, one from the Materials Project in space group Fm-3m, lies 34 meV per atom below the crystal."]}, "run_times": {"this_property": ["r²SCAN single point with independent-particle optics (4 atoms, 810 k-points, 405-point k-mesh for the optics, 53 bands, k·p interpolation between the k-points): 43 s on 4 vCPUs (Intel Xeon)."]}}